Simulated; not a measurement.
{"formula": "HfNbCu", "space_group": "P4/nmm", "property": "optical response and colour of a metal", "method": {"name": "r²SCAN", "program": "dft", "known_error": "In our tests on 21 metals, its reflectance near 633 nm missed the measured one by 4 percentage points in the median, but by 19 to 28 in copper, TiN and AuAl₂, and in an earlier test by 38 in VN."}, "notes": ["The spectrum is that of independent particles, without local fields or spin–orbit coupling. The free electrons' damping isn't calculated, but taken as 0.1 eV. The transitions between bands are smeared by 0.1 eV, and their lifetimes, which would smooth peaks and dips, are left out.", "A reflectance is a flat surface's at normal incidence, and the colour is that of its mirror reflection in daylight. They and ε are means over polarisations. The film is free-standing and has that mean ε, and the sunlight is AM1.5G. The sphere is far smaller than the wavelength, and a value for a range is a mean over photon energy. The dip is the lowest clear local minimum from 390 to 750 nm, and its place is only rough.", "r²SCAN puts the filled d bands of Cu too high, so any transitions from them begin too low, in a true metal by some tenths of an eV.", "The lowest plasmon is taken as the first energy at which ε₁ rises through zero with an ε₂ under 2, or under 5 if that zero is sharp. The strongest peak of energy loss can lie far higher. Over 8 eV ε₁ often grazes zero, so the plasmon can be many eV wide, and another zero could have counted. Its energy hasn't been tested against measurement."], "structure": {"origin_choice": 2, "cell": {"a": 3.325, "c": 9.297}, "sites": [["Hf", "2c", 0.25, 0.25, 0.2266], ["Nb", "2c", 0.25, 0.25, 0.5813], ["Cu", "2c", 0.25, 0.25, 0.9327]], "relaxed_in": "r²SCAN", "starting_structure": "a calculated one from the Alexandria database"}, "values": {"unscreened_plasma_energy_of_free_electrons_eV": 5.29, "least_unscreened_plasma_energy_over_polarisations_eV": 3.56, "polarisation_of_plasmon_and_onset": "across c", "lowest_plasmon_eV": 12.1, "interband_onset_eV": null, "reflectance_percent": {"450 nm": 53, "550 nm": 54, "633 nm": 54, "650 nm": 54}, "permittivity_at_633_nm": {"ε1": 5.3, "ε2": 25}, "dip_in_reflectance": {"wavelength_nm": 430, "reflectance_percent": 51}, "interband_ε2": {"0.5 eV": 41, "0.75 eV": 30, "1 eV": 26, "1.25 eV": 26, "1.5 eV": 21, "2 eV": 24, "3 eV": 20, "5 eV": 12}, "colour_CIELAB": {"L*": 79, "a*": 0, "b*": 1, "C*": 1}, "sunlight_absorbed_by_an_opaque_piece_percent": 41, "daylight_through_a_10_nm_film_percent": 19, "width_of_hyperbolic_range_eV": 0.0, "absorption_of_a_small_sphere_in_water_um2_per_um3": {"400 to 700 nm": 11, "700 to 1350 nm": 5.5}, "mean_interband_ε2_from_800_to_2500_nm": 28}, "ground_state": {"method": "r²SCAN", "program": "dft", "energy_above_hull_meV_per_atom": 21, "magnetic_order": "none"}, "notes_on_the_results": {"notes": ["The free electrons' plasma energy is 5.29 eV (6.0 across c and 3.6 along c). The plasmon is given for light polarised across c, where the crystal conducts best. That polarisation's ε₁ first rises through zero at 1.47 eV, but with an ε₂ of 21 that is too damped to count as a plasmon. The lowest zero that is sharp, or has little loss, is the plasmon at 12.10 eV.", "For light polarised across c, the ε₂ of the transitions between bands is already over 1 at 0.3 eV, the lowest energy that is looked at, so no onset is given. A clear window, in which it stays under 1 just above the plasmon, is looked for only where the plasmon lies under 5 eV.", "The absorption of a small sphere of it in water has no strong, clear peak between 0.5 and 5 eV, but rises to 44 μm² per μm³ by 5 eV. The sphere's plasmon needs ε₁ near −3.5 and a small ε₂.", "From 0.55 eV to 1.46 eV, ε₁ is negative for one polarisation and positive for another, and that is the widest of several such stretches. But to count as hyperbolic it has to be larger in size than ε₂ in both, and no such range is 0.05 eV wide. Within that stretch it comes nearest at 0.92 eV, where ε is −28 + 23i across c and 21 + 36i along c."]}, "run_times": {"this_property": ["r²SCAN single point with independent-particle optics (6 atoms, 588 k-points, 147-point k-mesh for the optics, 111 bands, k·p interpolation between the k-points): 53 s on 4 vCPUs (AMD EPYC)."]}}